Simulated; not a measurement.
{"series": "A molecule breaks one of a surface atom's bonds (the etchant: HF; the proton's relay: H₂O; the surface: β-Si₃N₄(0001) with 6.0 NH₂ and 6.0 NH per nm²; the site: 1; the bond: to *NH (a back bond); the atom's bonds to the solid: 3)", "what_changes": "the atom's end groups", "about": "These values are gathered from the members' own records, and the series may have further members that aren't given here. A pair of members is compared in the methods that have both. The methods disagree on it if two put it in opposite orders, each by more than any stated margin, and it's otherwise too close to tell if one is within that margin. Signs are counted likewise. A percentage is null where the mean size is within the margin. Agreement between methods doesn't show that they're right.", "quantities": [{"quantity": "the barrier from the lowest earlier minimum on the surface to the saddle, in eV", "methods_and_checks": ["Plane-wave PAW DFT on slabs in the DFT code, with no zero-point terms. A learned potential proposed the structures, r²SCAN+rVV10 converged them, and any other method is a single point on those. Where 17 saddles from the same search were set against experiments, mostly for small molecules on silicon and metals, r²SCAN+rVV10's energy from the gas was off by 0.38 eV on average (70% of their mean size), and too low in 16. Against seven measured activation energies of eliminations from silanes, halodisilanes and germanes in the gas, r²SCAN+rVV10 with zero-point terms was off by 0.18 eV on average (8%), and missed our mark on the changes between like reactions (0.28 eV off, or about 100% of their mean size). On those molecules ωB97M-V (7%) and CCSD(T) (5%) met our marks. The highest step of one atom's removal didn't predict the measured activation energies of eight whole etches of Si and SiO₂, and missed our mark. Three of those, all by halogens or their atoms, had a stage for which no path to a stable product was found, and the other five were off by 0.8 eV on average (about 80%). RPBE has no dispersion term, so can put a state that dispersion binds, as it does a large adsorbed molecule, far too high. The methods' agreement is therefore also counted without it. A value “on a cluster” is a hybrid's on the slab, corrected to the named method on a cluster that is cut from it, and so isn't independent of that hybrid's."], "members": [{"member": "(NH₂)", "note": "Its own record lists a doubt. The bond may stay as a dative one, so this is an addition across it.", "r²SCAN+rVV10": 1.31, "CCSD(T) on a cluster": 1.5, "HSE06-D3(BJ)": 1.36, "rev-vdW-DF2": 1.27, "RPBE": 1.51, "ωB97M-V": 1.42}, {"member": "F", "note": "Its own record lists a doubt. The bond may stay as a dative one, so this is an addition across it.", "r²SCAN+rVV10": 1.49, "CCSD(T) on a cluster": 1.69, "HSE06-D3(BJ)": 1.57, "rev-vdW-DF2": 1.42, "RPBE": 1.49, "ωB97M-V": 1.62}], "agreement": {"margin": 0.03, "all methods but CCSD(T) on a cluster and RPBE": {"on_each_member's_sign": {"agree": 2, "disagree": 0}, "on_each_pair's_order": {"agree": 1, "disagree": 0}}, "all methods": {"on_each_member's_sign": {"agree": 2, "disagree": 0}, "on_each_pair's_order": {"agree": 0, "disagree": 0, "too_close_to_tell": 1}}, "HSE06-D3(BJ) against r²SCAN+rVV10": {"on_each_member's_sign": {"agree": 2, "disagree": 0}, "on_each_pair's_order": {"agree": 1, "disagree": 0}, "mean_difference": 0.065, "mean_absolute_difference_as_percent_of_the_mean_size": 4.6, "mean_absolute_difference_in_changes_between_members_as_percent_of_their_mean_size": 16.7}, "rev-vdW-DF2 against r²SCAN+rVV10": {"on_each_member's_sign": {"agree": 2, "disagree": 0}, "on_each_pair's_order": {"agree": 1, "disagree": 0}, "mean_difference": -0.055, "mean_absolute_difference_as_percent_of_the_mean_size": 3.9, "mean_absolute_difference_in_changes_between_members_as_percent_of_their_mean_size": 16.7}, "ωB97M-V against r²SCAN+rVV10": {"on_each_member's_sign": {"agree": 2, "disagree": 0}, "on_each_pair's_order": {"agree": 1, "disagree": 0}, "mean_difference": 0.12, "mean_absolute_difference_as_percent_of_the_mean_size": 8.6, "mean_absolute_difference_in_changes_between_members_as_percent_of_their_mean_size": 11.1}, "CCSD(T) on a cluster against r²SCAN+rVV10": {"on_each_member's_sign": {"agree": 2, "disagree": 0}, "on_each_pair's_order": {"agree": 1, "disagree": 0}, "mean_difference": 0.195, "mean_absolute_difference_as_percent_of_the_mean_size": 13.9, "mean_absolute_difference_in_changes_between_members_as_percent_of_their_mean_size": 5.6}, "RPBE against r²SCAN+rVV10": {"on_each_member's_sign": {"agree": 2, "disagree": 0}, "on_each_pair's_order": {"agree": 0, "disagree": 0, "too_close_to_tell": 1}, "mean_difference": 0.1, "mean_absolute_difference_as_percent_of_the_mean_size": 7.1, "mean_absolute_difference_in_changes_between_members_as_percent_of_their_mean_size": 111.1}}}, {"quantity": "the largest rise on the whole way from the reactants to the products, any desorption included, in eV", "methods_and_checks": ["Plane-wave PAW DFT on slabs in the DFT code, with no zero-point terms. A learned potential proposed the structures, r²SCAN+rVV10 converged them, and any other method is a single point on those. Where 17 saddles from the same search were set against experiments, mostly for small molecules on silicon and metals, r²SCAN+rVV10's energy from the gas was off by 0.38 eV on average (70% of their mean size), and too low in 16. Against seven measured activation energies of eliminations from silanes, halodisilanes and germanes in the gas, r²SCAN+rVV10 with zero-point terms was off by 0.18 eV on average (8%), and missed our mark on the changes between like reactions (0.28 eV off, or about 100% of their mean size). On those molecules ωB97M-V (7%) and CCSD(T) (5%) met our marks. The highest step of one atom's removal didn't predict the measured activation energies of eight whole etches of Si and SiO₂, and missed our mark. Three of those, all by halogens or their atoms, had a stage for which no path to a stable product was found, and the other five were off by 0.8 eV on average (about 80%). RPBE has no dispersion term, so can put a state that dispersion binds, as it does a large adsorbed molecule, far too high. The methods' agreement is therefore also counted without it. A value “on a cluster” is a hybrid's on the slab, corrected to the named method on a cluster that is cut from it, and so isn't independent of that hybrid's."], "members": [{"member": "(NH₂)", "note": "Its own record lists a doubt. The bond may stay as a dative one, so this is an addition across it. It includes the relay's own desorption. In r²SCAN+rVV10 its surface after the step lies 0.30 eV above the lowest product found, so a better way to the gas may need up to that much less.", "r²SCAN+rVV10": 2.0, "CCSD(T) on a cluster": 2.04, "HSE06-D3(BJ)": 1.99, "rev-vdW-DF2": 1.91, "RPBE": 1.72, "ωB97M-V": 2.0}, {"member": "F", "note": "Its own record lists a doubt. The bond may stay as a dative one, so this is an addition across it.", "r²SCAN+rVV10": 1.5, "CCSD(T) on a cluster": 1.69, "HSE06-D3(BJ)": 1.57, "rev-vdW-DF2": 1.47, "RPBE": 1.49, "ωB97M-V": 1.62}], "agreement": {"margin": 0.03, "all methods but CCSD(T) on a cluster and RPBE": {"on_each_member's_sign": {"agree": 2, "disagree": 0}, "on_each_pair's_order": {"agree": 1, "disagree": 0}}, "all methods": {"on_each_member's_sign": {"agree": 2, "disagree": 0}, "on_each_pair's_order": {"agree": 1, "disagree": 0}}, "HSE06-D3(BJ) against r²SCAN+rVV10": {"on_each_member's_sign": {"agree": 2, "disagree": 0}, "on_each_pair's_order": {"agree": 1, "disagree": 0}, "mean_difference": 0.03, "mean_absolute_difference_as_percent_of_the_mean_size": 2.3, "mean_absolute_difference_in_changes_between_members_as_percent_of_their_mean_size": 16.0}, "rev-vdW-DF2 against r²SCAN+rVV10": {"on_each_member's_sign": {"agree": 2, "disagree": 0}, "on_each_pair's_order": {"agree": 1, "disagree": 0}, "mean_difference": -0.06, "mean_absolute_difference_as_percent_of_the_mean_size": 3.4, "mean_absolute_difference_in_changes_between_members_as_percent_of_their_mean_size": 12.0}, "ωB97M-V against r²SCAN+rVV10": {"on_each_member's_sign": {"agree": 2, "disagree": 0}, "on_each_pair's_order": {"agree": 1, "disagree": 0}, "mean_difference": 0.06, "mean_absolute_difference_as_percent_of_the_mean_size": 3.4, "mean_absolute_difference_in_changes_between_members_as_percent_of_their_mean_size": 24.0}, "CCSD(T) on a cluster against r²SCAN+rVV10": {"on_each_member's_sign": {"agree": 2, "disagree": 0}, "on_each_pair's_order": {"agree": 1, "disagree": 0}, "mean_difference": 0.115, "mean_absolute_difference_as_percent_of_the_mean_size": 6.6, "mean_absolute_difference_in_changes_between_members_as_percent_of_their_mean_size": 30.0}, "RPBE against r²SCAN+rVV10": {"on_each_member's_sign": {"agree": 2, "disagree": 0}, "on_each_pair's_order": {"agree": 1, "disagree": 0}, "mean_difference": -0.145, "mean_absolute_difference_as_percent_of_the_mean_size": 8.3, "mean_absolute_difference_in_changes_between_members_as_percent_of_their_mean_size": 54.0}}}, {"quantity": "the saddle's energy from the gas, in eV", "methods_and_checks": ["Plane-wave PAW DFT on slabs in the DFT code, with no zero-point terms. A learned potential proposed the structures, r²SCAN+rVV10 converged them, and any other method is a single point on those. Where 17 saddles from the same search were set against experiments, mostly for small molecules on silicon and metals, r²SCAN+rVV10's energy from the gas was off by 0.38 eV on average (70% of their mean size), and too low in 16. Against seven measured activation energies of eliminations from silanes, halodisilanes and germanes in the gas, r²SCAN+rVV10 with zero-point terms was off by 0.18 eV on average (8%), and missed our mark on the changes between like reactions (0.28 eV off, or about 100% of their mean size). On those molecules ωB97M-V (7%) and CCSD(T) (5%) met our marks. The highest step of one atom's removal didn't predict the measured activation energies of eight whole etches of Si and SiO₂, and missed our mark. Three of those, all by halogens or their atoms, had a stage for which no path to a stable product was found, and the other five were off by 0.8 eV on average (about 80%). RPBE has no dispersion term, so can put a state that dispersion binds, as it does a large adsorbed molecule, far too high. The methods' agreement is therefore also counted without it. A value “on a cluster” is a hybrid's on the slab, corrected to the named method on a cluster that is cut from it, and so isn't independent of that hybrid's."], "members": [{"member": "(NH₂)", "note": "Its own record lists a doubt. The bond may stay as a dative one, so this is an addition across it.", "r²SCAN+rVV10": -0.19, "CCSD(T) on a cluster": 0.22, "HSE06-D3(BJ)": -0.01, "rev-vdW-DF2": -0.09, "RPBE": 0.83, "ωB97M-V": 0.12}, {"member": "F", "note": "Its own record lists a doubt. The bond may stay as a dative one, so this is an addition across it.", "r²SCAN+rVV10": 0.06, "CCSD(T) on a cluster": 0.49, "HSE06-D3(BJ)": 0.26, "rev-vdW-DF2": 0.14, "RPBE": 0.89, "ωB97M-V": 0.39}], "agreement": {"margin": 0.03, "all methods but CCSD(T) on a cluster and RPBE": {"on_each_member's_sign": {"agree": 1, "disagree": 1}, "on_each_pair's_order": {"agree": 1, "disagree": 0}}, "all methods": {"on_each_member's_sign": {"agree": 1, "disagree": 1}, "on_each_pair's_order": {"agree": 1, "disagree": 0}}, "HSE06-D3(BJ) against r²SCAN+rVV10": {"on_each_member's_sign": {"agree": 1, "disagree": 0, "too_close_to_tell": 1}, "on_each_pair's_order": {"agree": 1, "disagree": 0}, "mean_difference": 0.19, "mean_absolute_difference_as_percent_of_the_mean_size": 152.0, "mean_absolute_difference_in_changes_between_members_as_percent_of_their_mean_size": 8.0}, "rev-vdW-DF2 against r²SCAN+rVV10": {"on_each_member's_sign": {"agree": 2, "disagree": 0}, "on_each_pair's_order": {"agree": 1, "disagree": 0}, "mean_difference": 0.09, "mean_absolute_difference_as_percent_of_the_mean_size": 72.0, "mean_absolute_difference_in_changes_between_members_as_percent_of_their_mean_size": 8.0}, "ωB97M-V against r²SCAN+rVV10": {"on_each_member's_sign": {"agree": 1, "disagree": 1}, "on_each_pair's_order": {"agree": 1, "disagree": 0}, "mean_difference": 0.32, "mean_absolute_difference_as_percent_of_the_mean_size": 256.0, "mean_absolute_difference_in_changes_between_members_as_percent_of_their_mean_size": 8.0}, "CCSD(T) on a cluster against r²SCAN+rVV10": {"on_each_member's_sign": {"agree": 1, "disagree": 1}, "on_each_pair's_order": {"agree": 1, "disagree": 0}, "mean_difference": 0.42, "mean_absolute_difference_as_percent_of_the_mean_size": 336.0, "mean_absolute_difference_in_changes_between_members_as_percent_of_their_mean_size": 8.0}, "RPBE against r²SCAN+rVV10": {"on_each_member's_sign": {"agree": 1, "disagree": 1}, "on_each_pair's_order": {"agree": 1, "disagree": 0}, "mean_difference": 0.925, "mean_absolute_difference_as_percent_of_the_mean_size": 740.0, "mean_absolute_difference_in_changes_between_members_as_percent_of_their_mean_size": 76.0}}}, {"quantity": "the adsorption energy, in eV", "methods_and_checks": ["Plane-wave PAW DFT on slabs in the DFT code, with no zero-point terms. A learned potential proposed the structures, r²SCAN+rVV10 converged them, and any other method is a single point on those. Where 17 saddles from the same search were set against experiments, mostly for small molecules on silicon and metals, r²SCAN+rVV10's energy from the gas was off by 0.38 eV on average (70% of their mean size), and too low in 16. Against seven measured activation energies of eliminations from silanes, halodisilanes and germanes in the gas, r²SCAN+rVV10 with zero-point terms was off by 0.18 eV on average (8%), and missed our mark on the changes between like reactions (0.28 eV off, or about 100% of their mean size). On those molecules ωB97M-V (7%) and CCSD(T) (5%) met our marks. The highest step of one atom's removal didn't predict the measured activation energies of eight whole etches of Si and SiO₂, and missed our mark. Three of those, all by halogens or their atoms, had a stage for which no path to a stable product was found, and the other five were off by 0.8 eV on average (about 80%). RPBE has no dispersion term, so can put a state that dispersion binds, as it does a large adsorbed molecule, far too high. The methods' agreement is therefore also counted without it. A value “on a cluster” is a hybrid's on the slab, corrected to the named method on a cluster that is cut from it, and so isn't independent of that hybrid's."], "members": [{"member": "(NH₂)", "note": "Its own record lists a doubt. The bond may stay as a dative one, so this is an addition across it.", "r²SCAN+rVV10": -1.5, "CCSD(T) on a cluster": -1.28, "HSE06-D3(BJ)": -1.37, "rev-vdW-DF2": -1.36, "RPBE": -0.67, "ωB97M-V": -1.31}, {"member": "F", "note": "Its own record lists a doubt. The bond may stay as a dative one, so this is an addition across it.", "r²SCAN+rVV10": -1.44, "CCSD(T) on a cluster": -1.2, "HSE06-D3(BJ)": -1.31, "rev-vdW-DF2": -1.29, "RPBE": -0.6, "ωB97M-V": -1.23}], "agreement": {"margin": 0.03, "all methods but CCSD(T) on a cluster and RPBE": {"on_each_member's_sign": {"agree": 2, "disagree": 0}, "on_each_pair's_order": {"agree": 1, "disagree": 0}}, "all methods": {"on_each_member's_sign": {"agree": 2, "disagree": 0}, "on_each_pair's_order": {"agree": 1, "disagree": 0}}, "HSE06-D3(BJ) against r²SCAN+rVV10": {"on_each_member's_sign": {"agree": 2, "disagree": 0}, "on_each_pair's_order": {"agree": 1, "disagree": 0}, "mean_difference": 0.13, "mean_absolute_difference_as_percent_of_the_mean_size": 8.8, "mean_absolute_difference_in_changes_between_members_as_percent_of_their_mean_size": 0.0}, "rev-vdW-DF2 against r²SCAN+rVV10": {"on_each_member's_sign": {"agree": 2, "disagree": 0}, "on_each_pair's_order": {"agree": 1, "disagree": 0}, "mean_difference": 0.145, "mean_absolute_difference_as_percent_of_the_mean_size": 9.9, "mean_absolute_difference_in_changes_between_members_as_percent_of_their_mean_size": 16.7}, "ωB97M-V against r²SCAN+rVV10": {"on_each_member's_sign": {"agree": 2, "disagree": 0}, "on_each_pair's_order": {"agree": 1, "disagree": 0}, "mean_difference": 0.2, "mean_absolute_difference_as_percent_of_the_mean_size": 13.6, "mean_absolute_difference_in_changes_between_members_as_percent_of_their_mean_size": 33.3}, "CCSD(T) on a cluster against r²SCAN+rVV10": {"on_each_member's_sign": {"agree": 2, "disagree": 0}, "on_each_pair's_order": {"agree": 1, "disagree": 0}, "mean_difference": 0.23, "mean_absolute_difference_as_percent_of_the_mean_size": 15.6, "mean_absolute_difference_in_changes_between_members_as_percent_of_their_mean_size": 33.3}, "RPBE against r²SCAN+rVV10": {"on_each_member's_sign": {"agree": 2, "disagree": 0}, "on_each_pair's_order": {"agree": 1, "disagree": 0}, "mean_difference": 0.835, "mean_absolute_difference_as_percent_of_the_mean_size": 56.8, "mean_absolute_difference_in_changes_between_members_as_percent_of_their_mean_size": 16.7}}}, {"quantity": "the reaction energy, in eV", "methods_and_checks": ["Plane-wave PAW DFT on slabs in the DFT code, with no zero-point terms. A learned potential proposed the structures, r²SCAN+rVV10 converged them, and any other method is a single point on those. Where 17 saddles from the same search were set against experiments, mostly for small molecules on silicon and metals, r²SCAN+rVV10's energy from the gas was off by 0.38 eV on average (70% of their mean size), and too low in 16. Against seven measured activation energies of eliminations from silanes, halodisilanes and germanes in the gas, r²SCAN+rVV10 with zero-point terms was off by 0.18 eV on average (8%), and missed our mark on the changes between like reactions (0.28 eV off, or about 100% of their mean size). On those molecules ωB97M-V (7%) and CCSD(T) (5%) met our marks. The highest step of one atom's removal didn't predict the measured activation energies of eight whole etches of Si and SiO₂, and missed our mark. Three of those, all by halogens or their atoms, had a stage for which no path to a stable product was found, and the other five were off by 0.8 eV on average (about 80%). RPBE has no dispersion term, so can put a state that dispersion binds, as it does a large adsorbed molecule, far too high. The methods' agreement is therefore also counted without it. A value “on a cluster” is a hybrid's on the slab, corrected to the named method on a cluster that is cut from it, and so isn't independent of that hybrid's."], "members": [{"member": "(NH₂)", "note": "Its own record lists a doubt. The bond may stay as a dative one, so this is an addition across it. It's to the lowest product found. The path's own is +0.50 eV in r²SCAN+rVV10.", "r²SCAN+rVV10": 0.2, "CCSD(T) on a cluster": 0.38, "HSE06-D3(BJ)": 0.38, "rev-vdW-DF2": 0.3, "RPBE": 0.87, "ωB97M-V": 0.33}, {"member": "F", "note": "Its own record lists a doubt. The bond may stay as a dative one, so this is an addition across it.", "r²SCAN+rVV10": 0.07, "CCSD(T) on a cluster": 0.28, "HSE06-D3(BJ)": 0.22, "rev-vdW-DF2": 0.18, "RPBE": 0.68, "ωB97M-V": 0.22}], "agreement": {"margin": 0.03, "all methods but CCSD(T) on a cluster and RPBE": {"on_each_member's_sign": {"agree": 2, "disagree": 0}, "on_each_pair's_order": {"agree": 1, "disagree": 0}}, "all methods": {"on_each_member's_sign": {"agree": 2, "disagree": 0}, "on_each_pair's_order": {"agree": 1, "disagree": 0}}, "HSE06-D3(BJ) against r²SCAN+rVV10": {"on_each_member's_sign": {"agree": 2, "disagree": 0}, "on_each_pair's_order": {"agree": 1, "disagree": 0}, "mean_difference": 0.165, "mean_absolute_difference_as_percent_of_the_mean_size": 122.2, "mean_absolute_difference_in_changes_between_members_as_percent_of_their_mean_size": 23.1}, "rev-vdW-DF2 against r²SCAN+rVV10": {"on_each_member's_sign": {"agree": 2, "disagree": 0}, "on_each_pair's_order": {"agree": 1, "disagree": 0}, "mean_difference": 0.105, "mean_absolute_difference_as_percent_of_the_mean_size": 77.8, "mean_absolute_difference_in_changes_between_members_as_percent_of_their_mean_size": 7.7}, "ωB97M-V against r²SCAN+rVV10": {"on_each_member's_sign": {"agree": 2, "disagree": 0}, "on_each_pair's_order": {"agree": 1, "disagree": 0}, "mean_difference": 0.14, "mean_absolute_difference_as_percent_of_the_mean_size": 103.7, "mean_absolute_difference_in_changes_between_members_as_percent_of_their_mean_size": 15.4}, "CCSD(T) on a cluster against r²SCAN+rVV10": {"on_each_member's_sign": {"agree": 2, "disagree": 0}, "on_each_pair's_order": {"agree": 1, "disagree": 0}, "mean_difference": 0.195, "mean_absolute_difference_as_percent_of_the_mean_size": 144.4, "mean_absolute_difference_in_changes_between_members_as_percent_of_their_mean_size": 23.1}, "RPBE against r²SCAN+rVV10": {"on_each_member's_sign": {"agree": 2, "disagree": 0}, "on_each_pair's_order": {"agree": 1, "disagree": 0}, "mean_difference": 0.64, "mean_absolute_difference_as_percent_of_the_mean_size": 474.1, "mean_absolute_difference_in_changes_between_members_as_percent_of_their_mean_size": 46.2}}}]}